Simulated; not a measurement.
{"formula": "Ca2Ir5InB2", "space_group": "P4/mbm", "property": "Bader charges", "method": {"name": "r²SCAN, with Bader's analysis of the density", "program": "our DFT code", "known_error": "In our tests on over 100 crystals, our DFT code's and VASP's mean charges of an element differed by 0.01 e in the median, and by about 0.3 e at most, in perchlorates, where our DFT code's match a calculation with all the electrons."}, "notes": ["Sites are numbered by element in the order of the structure's list, and are given only where an element's atoms differ by 0.05 e or more.", "A Bader charge is not an oxidation state: in a salt it's usually smaller, and in an alloy it also counts how the atoms share the space.", "Our own script averages the atoms' charges, and gives any maximum of the density on a bond between two like atoms of a non-metal or metalloid to those atoms.", "Electrons between the atoms, as in an electride, count as an atom's unless the density has a maximum there.", "The values leave out spin–orbit coupling."], "structure": {"cell": {"a": 9.9, "c": 3.012}, "sites": [["Ca", "4g", 0.1783, 0.6783, 0], ["Ir", "2c", 0, 0.5, 0.5], ["Ir", "8j", 0.0685, 0.2283, 0.5], ["In", "2a", 0, 0, 0], ["B", "4g", 0.3797, 0.8797, 0]], "relaxed_in": "r²SCAN", "starting_structure": "a calculated one from the Alexandria database"}, "values": {"mean_charges_e": {"Ca": 1.34, "Ir": -0.71, "In": 0.63, "B": 0.13}, "charges_of_unlike_sites_e": {"Ir1": -0.49, "Ir2": -0.77}, "mean_basin_volumes_Å3": {"Ca": 11.1, "Ir": 19.4, "In": 15.0, "B": 6.7}}, "ground_state": {"method": "r²SCAN", "program": "our DFT code", "energy_above_hull_meV_per_atom": 70, "magnetic_order": "none"}, "run_times": {"this_property": ["Our DFT code, r²SCAN single point with Bader charges (20 atoms, 288 k-points): 34 s on 16 vCPUs (Intel Xeon)."]}}